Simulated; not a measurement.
{"formula": "TiGe2O6", "space_group": "C2/c", "property": "Seebeck coefficient against doping and temperature", "of": {"carriers": "holes"}, "method": {"name": "Boltzmann equation at a constant relaxation time, on HSE06's bands with spin–orbit coupling, as our own script fitted them to its levels and r²SCAN's", "program": "The DFT code and BoltzTraP2 26.3.1"}, "notes": ["BoltzTraP2 interpolated the bands from 123 k-points that symmetry leaves distinct, and misses further points near the edges by about 1 meV.", "Each mass is that of one parabolic band with as many holes and the same conductivity or Seebeck coefficient.", "The values without an axis are for grains of all orientations side by side. In so low a symmetry the axes are the conductivity's principal ones, which are found anew at each doping and temperature.", "While one sign of carrier conducts, the coefficient depends on how the relaxation time changes with energy, and not on its length. The second set of values has scattering in proportion to the density of states, which in doped crystals missed measurements by more, nearly always falling short, and sometimes had the wrong sign.", "Doping only moves the Fermi level in the static crystal's bands, which is crude at 10²¹ per cm³. Phonon drag and polarons are left out, and whether the crystal can be so doped or so heated isn't calculated.", "The remaining notes are on the crystal's structure and ground state.", "In a wide-gap oxide of Ti, V, Nb, Ta, Mo or W, the gap in r²SCAN is typically 0 to 15% below the measured edge of absorption, by our tests."], "caution": "Some of these results are doubtful; see the notes after them.", "values": {"net_doping_per_cm3": [1e+18, 1e+19, 1e+20, 1e+21], "seebeck_coefficient_microvolt_per_K": {"300 K": [706, 508, 312, 132], "600 K": [783, 584, 386, 192], "900 K": [826, 628, 430, 233]}, "seebeck_coefficient_with_scattering_by_density_of_states_microvolt_per_K": {"300 K": [630, 433, 241, 81], "600 K": [725, 526, 329, 139], "900 K": [776, 578, 380, 184]}, "seebeck_coefficient_by_axis_microvolt_per_K": {"best conducting": {"300 K": [719, 520, 324, 136], "600 K": [779, 581, 382, 184], "900 K": [815, 616, 418, 220]}, "second": {"300 K": [679, 481, 286, 113], "600 K": [769, 571, 373, 183], "900 K": [819, 621, 423, 228]}, "third": {"300 K": [736, 538, 344, 173], "600 K": [840, 642, 444, 251], "900 K": [884, 686, 488, 291]}}, "conductivity_over_relaxation_time_1e18_per_ohm_m_s": {"300 K": [0.0085, 0.085, 0.85, 7.8], "600 K": [0.0061, 0.061, 0.6, 5.5], "900 K": [0.0042, 0.042, 0.42, 3.9]}, "conductivity_over_relaxation_time_by_axis_1e18_per_ohm_m_s": {"best conducting": {"300 K": [0.014, 0.14, 1.4, 14], "600 K": [0.011, 0.11, 1.1, 9.6], "900 K": [0.0071, 0.071, 0.71, 6.5]}, "second": {"300 K": [0.0093, 0.092, 0.9, 7.0], "600 K": [0.0056, 0.056, 0.55, 4.8], "900 K": [0.0037, 0.037, 0.37, 3.3]}, "third": {"300 K": [0.0019, 0.019, 0.2, 2.1], "600 K": [0.002, 0.02, 0.2, 2.0], "900 K": [0.0018, 0.018, 0.18, 1.8]}}, "fermi_level_below_the_valence_band_top_eV": {"300 K": [-0.14, -0.08, -0.02, 0.06], "600 K": [-0.36, -0.24, -0.12, 0.01], "900 K": [-0.6, -0.42, -0.24, -0.05]}, "conductivity_mass_in_electron_masses": {"300 K": [3.3, 3.3, 3.3, 3.6], "600 K": [4.6, 4.6, 4.7, 5.2], "900 K": [6.7, 6.7, 6.7, 7.3]}, "seebeck_mass_in_electron_masses": {"300 K": [5.2, 5.2, 5.2, 5.1], "600 K": [4.7, 4.7, 4.7, 4.5], "900 K": [4.4, 4.4, 4.4, 4.2]}, "highest_power_factor_over_relaxation_time_1e10_W_per_m_K2_s": {"300 K": 14, "600 K": 20, "900 K": 21}, "doping_at_that_power_factor_per_cm3": {"300 K": 7e+20, "600 K": 1e+21, "900 K": 1e+21}, "seebeck_coefficient_at_that_power_factor_microvolt_per_K": {"300 K": 158, "600 K": 192, "900 K": 233}, "gap_of_these_bands_eV": 5.13}, "structure": {"cell": {"a": 9.968, "b": 8.89, "c": 5.554, "beta": 109.84}, "sites": [["Ti", "4e", 0, 0.1019, 0.25], ["Ge", "8f", 0.2049, 0.4139, 0.2571], ["O", "8f", 0.1075, 0.0681, 0.6252], ["O", "8f", 0.1346, 0.4768, 0.9442], ["O", "8f", 0.1418, 0.23, 0.2448]], "relaxed_in": "r²SCAN", "starting_structure": "a calculated one from the Alexandria database"}, "ground_state": {"method": "r²SCAN", "program": "dft", "energy_above_hull_meV_per_atom": 51, "magnetic_order": "none"}, "notes_on_the_results": {"notes": ["The bands are r²SCAN's, corrected by a fit to HSE06's own levels at 38 k-points. Near the edges the fit misses a point that is left out of it by about 7 meV, on average.", "The bands have a gap of 5.13 eV, against a gap of 3.81 eV in r²SCAN with spin–orbit coupling.", "Within 0.3 eV of their top, the valence bands have maxima at the zone-boundary point k = (1, 0, 0) (one valley), at the zone-boundary point k = (1, 0, 0) (one valley, 0.04 eV lower), at a point near k = (0.87, 0, −0.17) (2 valleys, 0.22 eV lower), at a point near k = (0.57, 0, 0.22) (2 valleys, 0.26 eV lower) and further off at other points. Here k is in the reciprocal axes of the conventional cell. Valleys with a barrier of under 15 meV between them count as one.", "The highest power factor is sought among the dopings of 10¹⁷ to 10²¹ per cm³ that give the coefficient the carriers' own sign, and leave the Fermi level within 0.5 eV of the gap. At 600 and 900 K it is still rising at one of those limits."], "on_the_method": {"known_error": "In our only tests with gaps over 1 eV in r²SCAN, on three oxides and TiCoSb, whose gaps reach 2.2 eV, it fell short of all 14 measured coefficients, typically by a third."}}, "run_times": {"this_property": ["r²SCAN+SOC single point with band energies, 5 runs (18 atoms, 36 k-points): from 11 s (bands at 8 k-points) to 39 s (bands at 63 k-points) on 16 vCPUs (AMD EPYC), summing to 2.0 min.", "Gaussian-process model of a hybrid's correction to the bands, 3 runs: 1 to 2 s each on 4 vCPUs (AMD EPYC), summing to 5 s.", "HSE06+SOC single point with band energies, 2 runs (18 atoms, 18 k-points, light settings): 2.8 min (bands at 12 k-points) and 3.2 min (bands at 18 k-points) on 16 vCPUs (AMD EPYC).", "BoltzTraP2, band interpolation and Boltzmann transport (18 atoms, 19 bands, 123 irreducible k-points): 5 s on 4 vCPUs (AMD EPYC).", "BoltzTraP2, band interpolation and search for valleys (18 atoms, 19 bands, 123 irreducible k-points): 2 s on 4 vCPUs (AMD EPYC).", "Together these used 2.2 vCPU-hours."]}}